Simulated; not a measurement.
{"formula": "Li3AlH6", "space_group": "R-3", "property": "band gap under pressure", "method": {"name": "r²SCAN, from cells of slightly less and more volume with the shape and atoms relaxed, at 0 K", "program": "dft", "known_error": "In our tests of r²SCAN on nine mostly stiff crystals without moments, the gap's dE/d ln V was on average 1.0 eV from the measured one and its dE/dP 7 meV per GPa, though a soft crystal's error per GPa can be many times that."}, "notes": ["The remaining notes are on the crystal's structure and ground state.", "The gap in r²SCAN is typically 20 to 30% too narrow, by our tests."], "caution": "Some of these results are doubtful; see the notes after them.", "structure": {"cell": {"a": 7.984, "c": 9.411}, "sites": [["Li", "18f", 0.0431, 0.2685, 0.2078], ["Al", "3a", 0, 0, 0], ["Al", "3b", 0, 0, 0.5], ["H", "18f", 0.0227, 0.1828, 0.8883], ["H", "18f", 0.027, 0.195, 0.4003]], "relaxed_in": "r²SCAN", "starting_structure": "a measured one, of the deuterated compound, from the Crystallography Open Database"}, "values": {"gap_slope_with_pressure_meV_per_GPa": 13.0, "gap_slope_with_log_volume_eV": -0.48, "least_direct_gap_slope_with_log_volume_eV": -0.89, "hydrostatic_bulk_modulus_GPa": 36.8}, "measured": ["Measured: bulk modulus 32 GPa (powder, synchrotron X-ray diffraction in a diamond anvil cell)."], "ground_state": {"method": "r²SCAN", "program": "dft", "energy_above_hull_meV_per_atom": 0, "band_gap_eV": 4.22, "magnetic_order": "none"}, "notes_on_the_results": {"notes": ["With 2% less and more volume (steps of 0.02 in ln V), and the shape and atoms relaxed, the pressure changes by +0.76 and −0.71 GPa, which is a bulk modulus of 36.8 GPa. Each 1% of volume changes a by 0.32% and c by 0.36%.", "The r²SCAN gap changes by +8 meV when squeezed and by −11 meV when stretched, so dE/d ln V is −0.48 eV and dE/dP is 13.0 meV per GPa.", "The least direct gap changes by +17 meV when squeezed and by −18 meV when stretched, so its dE/d ln V is −0.89 eV and its dE/dP is 24.0 meV per GPa.", "A slope of under 1 eV in the volume is within the method's error, so even its sign is unsure."]}, "run_times": {"this_property": ["r²SCAN relaxation in a fixed cell, 5 runs (20 atoms, 250 k-points): from 6 s (1 step) to 9 s (3 steps) on 16 vCPUs (AMD EPYC), summing to 39 s.", "r²SCAN single point with band energies, 3 runs (20 atoms, 54 k-points): from 9 s (bands at 39 k-points) to 9 s (bands at 38 k-points) on 4 vCPUs (AMD EPYC), summing to 27 s.", "Together these used 12 vCPU-minutes."]}}